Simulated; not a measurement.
{"formula": "Ba2SrPoO6", "space_group": "R-3", "property": "relaxed structure and formation energy", "method": {"name": "r²SCAN", "program": "our DFT code", "known_error": "On oxides and halides in our tests, it missed measured formation enthalpies by 0.07 eV per atom and volumes by 1% on average."}, "notes": ["A learned potential took the relaxation's first steps, and DFT finished it. No distortion of lower symmetry was looked for, except any that an order of spins or orbitals brings, so the crystal may be unstable against one.", "The values with spin–orbit coupling rest on a further run, with no atom moved. All the others leave it out. In our tests on six compounds, our DFT code and VASP differed by 0.01 eV per atom on average in the coupling's effect on the formation energy.", "The hull is built from a list of measured and predicted phases of these elements, in the same method. Most of those were relaxed by a learned potential and then loosely by DFT, which in a few left the potential's cell as it was.", "Without spin–orbit coupling, which lowers free atoms of Tl, Pb, Bi and Po, the cohesive energy is too high.", "The density takes Po's mass number as 209.", "Through its 9 O, Ba shares faces with 1 Sr and 1 Po, edges with 6 Ba, 3 Sr and 3 Po, and corners with 6 Ba. Through its 6 O, Sr shares faces with 2 Ba, edges with 6 Ba, and corners with 6 Po. Through its 6 O, Po shares faces with 2 Ba, edges with 6 Ba, and corners with 6 Sr.", "Our list of phases has no other structure of this formula, so none was compared.", "Nearly all the compounds of Po from which the hull is built are copies of like elements' compounds, so a missing competing phase is likelier than usual.", "Polonium has no stable isotope, so this crystal is radioactive."], "caution": "Some of these results are doubtful; see the notes after them.", "values": {"formation_energy_eV_per_atom": -2.332, "energy_above_hull_meV_per_atom": 0, "cohesive_energy_eV_per_atom": 4.84, "band_gap_eV": 2.46, "gap_is_direct": false, "least_direct_gap_eV": 2.64, "density_g_per_cm3": 6.56, "volume_Å3_per_atom": 16.88, "magnetic_order": "none", "formation_energy_with_spin_orbit_eV_per_atom": -2.259, "band_gap_with_spin_orbit_eV": 2.49, "least_direct_gap_with_spin_orbit_eV": 2.69, "dimensions_of_bonding": 3, "is_polar": false, "nearest_neighbours_Å": {"Po–O": 2.05, "Sr–O": 2.42, "Ba–O": 2.72}, "neighbours": {"Ba": "9 O (3 at 2.72, 3 at 3.02 and 3 at 3.20 Å) [3 more O at 3.55 Å]", "Sr": "6 O at 2.42 Å [SrO₆ octahedron, angles 87 to 93°]", "Po": "6 O at 2.05 Å [PoO₆ octahedron]", "O": "1 Po at 2.05 Å, 1 Sr at 2.42 Å and 3 Ba (1 at 2.72, 1 at 3.02 and 1 at 3.20 Å)"}, "shortest_distances_of_other_pairs_Å": {"Ba–Po": 3.69, "Ba–Sr": 3.78}, "lowest_mixture_of_other_formulas": [{"formula": "Ba3PoO6", "space_group": "P2_1/c", "share_of_atoms": 0.667, "formation_energy_eV_per_atom": -2.269, "structure_is_by_analogy": true}, {"formula": "Sr3PoO6", "space_group": "P-1", "share_of_atoms": 0.333, "formation_energy_eV_per_atom": -2.329, "structure_is_by_analogy": true}], "energy_above_that_mixture_meV_per_atom": -43}, "structure": {"cell": {"a": 6.255, "c": 14.948}, "sites": [["Ba", "6c", 0, 0, 0.2532], ["Sr", "3a", 0, 0, 0], ["Po", "3b", 0, 0, 0.5], ["O", "18f", 0.0342, 0.4507, 0.2455]], "relaxed_in": "r²SCAN", "before_relaxation": {"source": "a guess, made by putting other elements into another crystal's structure, with its cell estimated from like compounds, by learned potentials and a fit to DFT's volumes", "space_group": "R-3", "cell": {"a": 6.231, "c": 14.949}, "sites": [["Ba", "6c", 0, 0, 0.2523], ["Sr", "3a", 0, 0, 0], ["Po", "3b", 0, 0, 0.5], ["O", "18f", 0.0319, 0.4492, 0.2454]]}}, "notes_on_the_results": {"notes": ["The formation energy is relative to bcc Ba, fcc Sr (ferromagnetic in r²SCAN, unlike the real metal; the moments lower that metal by about 8 meV per Sr atom), simple cubic Po and O₂ molecules.", "The relaxed crystal is itself among the listed phases, one built by analogy with a form of Ba₂SrTeO₆.", "No moments survive from a start with parallel spins.", "The band gap is indirect, from the zone-boundary point k = (0.5, 0, 0.5) to Γ. The least direct gap lies at the zone-boundary point k = (0, 0.5, 1). Here k is in the reciprocal axes of the conventional cell.", "Spin–orbit coupling narrows the gap in r²SCAN little, if at all. In our tests on such compounds of Pb, Bi or Po, that gap was typically 20 to 30% narrower than HSE06's, which may itself be too wide."]}, "run_times": {"relaxation_and_ground_state": ["The learned potential PET-MAD, first guess at the structure, which DFT may not use (10 atoms): 12 s on 4 vCPUs (AMD EPYC).", "Our DFT code, r²SCAN single point, 3 runs (10 atoms): from 3 s (50 k-points) to 16 s (4×4×4 k-mesh, spin-polarised) on 4 vCPUs, summing to 27 s.", "Our DFT code, r²SCAN relaxation (10 atoms, 4×4×4 k-mesh, 6 steps): 23 s on 4 vCPUs (Intel Xeon).", "Our DFT code, r²SCAN single point with band energies, 2 runs (10 atoms, 4×4×4 k-mesh): 6 s (bands at 47 k-points) and 10 s (bands at 80 k-points) on 4 vCPUs (AMD EPYC).", "Our DFT code, r²SCAN+SOC single point with band energies (10 atoms, 50 k-points, bands at 8 k-points): 11 s on 16 vCPUs (Intel Xeon).", "Together these used 8.1 vCPU-minutes."]}}